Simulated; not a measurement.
{"formula": "TbPS4", "space_group": "I4_1/acd", "property": "band gap", "method": {"name": "HSE06, without phonons or spin–orbit coupling", "program": "our DFT code", "known_error": "In our tests on six semiconductors with 4f electrons in the core, HSE06's gap was narrower than the measured one, mostly an edge of absorption, by 0.35 eV on average and by up to 0.6."}, "notes": ["HSE06's band edges were sought on its k-mesh, at points where the ground state's bands lie at or near their edges, and where its own levels pointed to a narrower gap. So a place that symmetry doesn't fix is usually taken from those bands, and is only rough.", "Real 4f levels can lie within the gap, and absorb light below it.", "Coordinates of k are in the reciprocal axes of the conventional cell.", "The remaining notes are on the crystal's structure and ground state.", "Tb is calculated as trivalent, with its 4f electrons held in the core, so their moment and levels are left out. Its PAW file is pslibrary's, regenerated with an added f projector that was set by agreement with VASP."], "values": {"band_gap_eV": 3.22, "gap_type": "indirect, but nearly direct", "valence_top_at": "zone-boundary point k = (0, 0, 1)", "conduction_bottom_at": "near k = (0.27, 0.07, 1)", "least_direct_gap_eV": 3.24, "least_direct_gap_at": "near k = (0.2, 0, 1)"}, "structure": {"origin_choice": 2, "cell": {"a": 10.755, "c": 19.102}, "sites": [["Tb", "8a", 0, 0.25, 0.375], ["Tb", "8b", 0, 0.25, 0.125], ["P", "16e", 0.0376, 0, 0.25], ["S", "32g", 0.0662, 0.0038, 0.839], ["S", "32g", 0.0884, 0.1134, 0.0031]], "relaxed_in": "r²SCAN", "starting_structure": "a measured one from the Crystallography Open Database"}, "ground_state": {"method": "r²SCAN", "program": "our DFT code", "energy_above_hull_meV_per_atom": 0, "band_gap_eV": 2.58, "magnetic_order_without_4f_moments": "none"}, "notes_on_the_results": {"notes": ["At their nearest, the two edges' k-points lie 0.16 Å⁻¹ apart."]}, "run_times": {"this_property": ["Our DFT code, HSE06 single point with band energies (48 atoms, 2×2×2 k-mesh, bands at 3 k-points): 5.6 min on 32 vCPUs (AMD EPYC)."]}}